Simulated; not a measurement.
{"series": "recombinative desorption, as the cover of the other sites changes (reaction: Cl* + H* → HCl(g); crystal: Si; face: (001)-2×1 with rebonded SB steps; at the two atoms of the upper terrace's last dimer (Ge–Cl and Ge–H))", "what_changes": "the cover of the other sites", "about": "These values are gathered from the members' own records, and the series may have further members that aren't given here. A pair of members is compared in the methods that have both. The methods disagree on it if two put it in opposite orders, each by more than any stated margin, and it's otherwise too close to tell if one is within that margin. Signs are counted likewise. A percentage is null where the mean size is within the margin. Agreement between methods doesn't show that they're right.", "quantities": [{"quantity": "the largest rise on the whole way from the reactants to the products, any desorption included, in eV", "methods_and_checks": [{"for": ["H"], "about": "Plane-wave PAW DFT on slabs in the DFT code, with no zero-point terms. A learned potential proposed the structures, r²SCAN+rVV10 converged them, and any other method is a single point on those. This sort of step missed our check against measurements. Against 6 measured barriers to the desorption of H₂ from Si, Ge and diamond, and of HCl and HBr from Ge, with zero-point terms added and the lowest of our mechanisms for each, r²SCAN+rVV10 was off by 0.33 eV on average (15% of their mean size), and too high in 4. On the same structures the error was 0.34 eV (15%) in HSE06-D3(BJ), 0.43 eV (19%) in rev-vdW-DF2, 0.49 eV (21%) in RPBE. Of 8 differences over 0.3 eV between those cases, r²SCAN+rVV10 had the right sign in 8, and was off by 0.63 eV (39%) on average. Most of the references rest on desorption peaks with an assumed prefactor, and are uncertain by about 15%. The largest misses, on diamond, are each for one mechanism. RPBE has no dispersion term, so can put a state that dispersion binds, as it does a large adsorbed molecule, far too high. The methods' agreement is therefore also counted without it. A value “on a cluster” is a hybrid's on the slab, corrected to the named method on a cluster that is cut from it, and so isn't independent of that hybrid's."}, {"for": ["none"], "about": "Plane-wave PAW DFT on slabs in the DFT code, with no zero-point terms. A learned potential proposed the structures, r²SCAN+rVV10 converged them, and any other method is a single point on those. This sort of step missed our check against measurements. Against 6 measured barriers to the desorption of H₂ from Si, Ge and diamond, and of HCl and HBr from Ge, with zero-point terms added and the lowest of our mechanisms for each, r²SCAN+rVV10 was off by 0.33 eV on average (15% of their mean size), and too high in 4. On the same structures the error was 0.34 eV (15%) in HSE06-D3(BJ), 0.43 eV (19%) in rev-vdW-DF2, 0.49 eV (21%) in RPBE. Of 8 differences over 0.3 eV between those cases, r²SCAN+rVV10 had the right sign in 8, and was off by 0.63 eV (39%) on average. Most of the references rest on desorption peaks with an assumed prefactor, and are uncertain by about 15%. The largest misses, on diamond, are each for one mechanism. RPBE has no dispersion term, so can put a state that dispersion binds, as it does a large adsorbed molecule, far too high. The methods' agreement is therefore also counted without it."}], "members": [{"member": "H", "note": "No saddle was found.", "r²SCAN+rVV10": 2.18, "CCSD(T) on a cluster": 2.08, "HSE06-D3(BJ)": 2.15, "rev-vdW-DF2": 1.85, "RPBE": 1.58, "ωB97M-V on a cluster": 2.25}, {"member": "none", "note": "Its own record lists a doubt.", "r²SCAN+rVV10": 1.94, "HSE06-D3(BJ)": 1.89, "rev-vdW-DF2": 1.6, "RPBE": 1.5}], "agreement": {"margin": 0.03, "all methods but CCSD(T) on a cluster and RPBE and ωB97M-V on a cluster": {"on_each_member's_sign": {"agree": 2, "disagree": 0}, "on_each_pair's_order": {"agree": 1, "disagree": 0}}, "all methods": {"on_each_member's_sign": {"agree": 2, "disagree": 0}, "on_each_pair's_order": {"agree": 1, "disagree": 0}}, "HSE06-D3(BJ) against r²SCAN+rVV10": {"on_each_member's_sign": {"agree": 2, "disagree": 0}, "on_each_pair's_order": {"agree": 1, "disagree": 0}, "mean_difference": -0.04, "mean_absolute_difference_as_percent_of_the_mean_size": 1.9, "mean_absolute_difference_in_changes_between_members_as_percent_of_their_mean_size": 8.3}, "rev-vdW-DF2 against r²SCAN+rVV10": {"on_each_member's_sign": {"agree": 2, "disagree": 0}, "on_each_pair's_order": {"agree": 1, "disagree": 0}, "mean_difference": -0.335, "mean_absolute_difference_as_percent_of_the_mean_size": 16.3, "mean_absolute_difference_in_changes_between_members_as_percent_of_their_mean_size": 4.2}, "RPBE against r²SCAN+rVV10": {"on_each_member's_sign": {"agree": 2, "disagree": 0}, "on_each_pair's_order": {"agree": 1, "disagree": 0}, "mean_difference": -0.52, "mean_absolute_difference_as_percent_of_the_mean_size": 25.2, "mean_absolute_difference_in_changes_between_members_as_percent_of_their_mean_size": 66.7}}}, {"quantity": "the reaction energy, in eV", "methods_and_checks": [{"for": ["H"], "about": "Plane-wave PAW DFT on slabs in the DFT code, with no zero-point terms. A learned potential proposed the structures, r²SCAN+rVV10 converged them, and any other method is a single point on those. This sort of step missed our check against measurements. Against 6 measured barriers to the desorption of H₂ from Si, Ge and diamond, and of HCl and HBr from Ge, with zero-point terms added and the lowest of our mechanisms for each, r²SCAN+rVV10 was off by 0.33 eV on average (15% of their mean size), and too high in 4. On the same structures the error was 0.34 eV (15%) in HSE06-D3(BJ), 0.43 eV (19%) in rev-vdW-DF2, 0.49 eV (21%) in RPBE. Of 8 differences over 0.3 eV between those cases, r²SCAN+rVV10 had the right sign in 8, and was off by 0.63 eV (39%) on average. Most of the references rest on desorption peaks with an assumed prefactor, and are uncertain by about 15%. The largest misses, on diamond, are each for one mechanism. RPBE has no dispersion term, so can put a state that dispersion binds, as it does a large adsorbed molecule, far too high. The methods' agreement is therefore also counted without it. A value “on a cluster” is a hybrid's on the slab, corrected to the named method on a cluster that is cut from it, and so isn't independent of that hybrid's."}, {"for": ["none"], "about": "Plane-wave PAW DFT on slabs in the DFT code, with no zero-point terms. A learned potential proposed the structures, r²SCAN+rVV10 converged them, and any other method is a single point on those. This sort of step missed our check against measurements. Against 6 measured barriers to the desorption of H₂ from Si, Ge and diamond, and of HCl and HBr from Ge, with zero-point terms added and the lowest of our mechanisms for each, r²SCAN+rVV10 was off by 0.33 eV on average (15% of their mean size), and too high in 4. On the same structures the error was 0.34 eV (15%) in HSE06-D3(BJ), 0.43 eV (19%) in rev-vdW-DF2, 0.49 eV (21%) in RPBE. Of 8 differences over 0.3 eV between those cases, r²SCAN+rVV10 had the right sign in 8, and was off by 0.63 eV (39%) on average. Most of the references rest on desorption peaks with an assumed prefactor, and are uncertain by about 15%. The largest misses, on diamond, are each for one mechanism. RPBE has no dispersion term, so can put a state that dispersion binds, as it does a large adsorbed molecule, far too high. The methods' agreement is therefore also counted without it."}], "members": [{"member": "H", "r²SCAN+rVV10": 2.18, "CCSD(T) on a cluster": 2.08, "HSE06-D3(BJ)": 2.15, "rev-vdW-DF2": 1.85, "RPBE": 1.58, "ωB97M-V on a cluster": 2.25}, {"member": "none", "note": "Its own record lists a doubt.", "r²SCAN+rVV10": 1.94, "HSE06-D3(BJ)": 1.89, "rev-vdW-DF2": 1.6, "RPBE": 1.32}], "agreement": {"margin": 0.03, "all methods but CCSD(T) on a cluster and RPBE and ωB97M-V on a cluster": {"on_each_member's_sign": {"agree": 2, "disagree": 0}, "on_each_pair's_order": {"agree": 1, "disagree": 0}}, "all methods": {"on_each_member's_sign": {"agree": 2, "disagree": 0}, "on_each_pair's_order": {"agree": 1, "disagree": 0}}, "HSE06-D3(BJ) against r²SCAN+rVV10": {"on_each_member's_sign": {"agree": 2, "disagree": 0}, "on_each_pair's_order": {"agree": 1, "disagree": 0}, "mean_difference": -0.04, "mean_absolute_difference_as_percent_of_the_mean_size": 1.9, "mean_absolute_difference_in_changes_between_members_as_percent_of_their_mean_size": 8.3}, "rev-vdW-DF2 against r²SCAN+rVV10": {"on_each_member's_sign": {"agree": 2, "disagree": 0}, "on_each_pair's_order": {"agree": 1, "disagree": 0}, "mean_difference": -0.335, "mean_absolute_difference_as_percent_of_the_mean_size": 16.3, "mean_absolute_difference_in_changes_between_members_as_percent_of_their_mean_size": 4.2}, "RPBE against r²SCAN+rVV10": {"on_each_member's_sign": {"agree": 2, "disagree": 0}, "on_each_pair's_order": {"agree": 1, "disagree": 0}, "mean_difference": -0.61, "mean_absolute_difference_as_percent_of_the_mean_size": 29.6, "mean_absolute_difference_in_changes_between_members_as_percent_of_their_mean_size": 8.3}}}]}